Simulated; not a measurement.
{"formula": "IrSb3", "space_group": "Im-3", "property": "sound speeds, the Debye temperature, and rough estimates of the thermal conductivity", "method": {"name": "Christoffel's equation for sound, starting from the crystal as relaxed in revPBE", "program": "dft", "run_in": "revPBE", "by_quantity": ["Debye temperature, longitudinal speed of sound, transverse speed of sound: revPBE, from the elastic constants"], "in_general": "The elastic constants, from strained cells in the ground state's own method, give the speeds and the Debye temperature. Cahill's model gives the conductivity of a glass, and Slack's formula a rough one for the crystal, with no scattering calculated and the anharmonicity guessed from Poisson's ratio. In our test on 51 measured crystals, with r²SCAN's elastic constants, Slack's was typically off by a factor of 2.6, either way. The ground state's own program gives the stresses. Our own scripts fit the elastic constants to them, and apply the published formulas."}, "values": {"longitudinal_sound_speed_of_a_polycrystal_in_km/s": 4.4, "shear_sound_speed_of_a_polycrystal_in_km/s": 2.57, "Debye_mean_of_the_sound_speeds_in_km/s": 2.85, "highest_sound_speed_in_any_direction_in_km/s": 4.61, "lowest_sound_speed_in_any_direction_in_km/s": 2.41, "acoustic_impedance_of_a_polycrystal_in_MRayl": 38.8, "Debye_temperature_from_the_elastic_constants_in_K": 285, "least_lattice_thermal_conductivity_at_300_K_by_Cahill's_model_in_W/(m_K)": 0.57, "lattice_thermal_conductivity_at_300_K_by_Slack's_formula_in_W/(m_K)": null}, "structure": {"cell": {"a": 9.435}, "sites": [["Ir", "8c", 0.25, 0.25, 0.25], ["Sb", "24g", 0, 0.154, 0.34]], "relaxed_in": "revPBE", "starting_structure": "a measured one from the Crystallography Open Database"}, "notes_on_the_results": {"notes": ["Sound, from the elastic constants by the DFT code's revPBE: in a polycrystal 4.40 km/s lengthwise and 2.57 in shear, from a bulk modulus of 93.3 GPa, a shear modulus of 58.3 GPa and a density of 8.82 g/cm³. Its acoustic impedance is 38.8 MRayl.", "The three waves' speeds in km/s are 4.61, 2.41 and 2.41 along a. Over all directions they range from 2.41 to 4.61.", "Debye temperature: 285 K, from a mean speed of 2.85 km/s, which is over the single crystal's directions and weights the slowest waves most.", "Cahill's model gives 0.57 W/(m K) at 300 K for the conductivity that its lattice would have as a glass, which is roughly the least that it could have.", "In revPBE it is a metal, whose electrons carry and scatter heat, so Slack's estimate is left out."]}, "run_times": {"this_calculation": ["revPBE relaxation in a fixed cell for the elastic constants, 2 runs (16 atoms, 9×9×9 k-mesh, 5 steps): 2.4 to 2.6 min each on 16 vCPUs (AMD EPYC)."]}}